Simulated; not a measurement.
{"series": "The resistivity of foreign atoms between the sites of Zr3Al", "what_changes": "the foreign element", "about": "These values are gathered from the members' own records, and the series may have further members that aren't given here. A pair of members is compared in the methods that have both. The methods disagree on it if two put it in opposite orders, each by more than any stated margin, and it's otherwise too close to tell if one is within that margin. Signs are counted likewise. A percentage is null where the mean size is within the margin. Agreement between methods doesn't show that they're right.", "quantities": [{"quantity": "the added resistivity in the dilute limit, in µΩ·cm per at.%, as a mean over directions", "methods_and_checks": ["The cold residual resistivity of a lone relaxed defect, by plane-wave PAW DFT, with no spin–orbit coupling. This method passed its lab check on elemental metals. The main method differed from the measured residual resistivities of 67 solutes and vacancies, in 12 elemental metals, by 30% on average, where our limit for passing is 35%. The 6 vacancies were off by a factor of 1.6 on average (5 too high), and the 12 solutes in cobalt by a factor of 1.6 on average (11 too low). The worst was a magnetic solute, too low by a factor of 4.9 in r²SCAN, but within a quarter in three other functionals. The main method differed from 6 less certain values, among them Ru's only two, by a factor of 2.3 on average. We found no measurement for Rh, Ir or a compound."], "members": [{"member": "C", "r²SCAN": 27.8, "PBEsol": 31.2, "RPBE": 30.6, "LAK": 24.7}, {"member": "N", "r²SCAN": 33.2, "PBEsol": 33.8, "RPBE": 35.5, "LAK": 29.8}, {"member": "O", "r²SCAN": 28.1, "PBEsol": 23.9, "RPBE": 28.7, "LAK": 28.3}, {"member": "Cl", "r²SCAN": 35.1, "PBEsol": 33.2, "RPBE": 36.0, "LAK": 34.5}], "agreement": {"margin": 0.1, "all methods": {"on_each_member's_sign": {"agree": 4, "disagree": 0}, "on_each_pair's_order": {"agree": 4, "disagree": 2}}, "PBEsol against r²SCAN": {"on_each_member's_sign": {"agree": 4, "disagree": 0}, "on_each_pair's_order": {"agree": 4, "disagree": 2}, "mean_difference": -0.525, "mean_absolute_difference_as_percent_of_the_mean_size": 8.1, "mean_absolute_difference_in_changes_between_members_as_percent_of_their_mean_size": 93.7}, "RPBE against r²SCAN": {"on_each_member's_sign": {"agree": 4, "disagree": 0}, "on_each_pair's_order": {"agree": 5, "disagree": 1}, "mean_difference": 1.65, "mean_absolute_difference_as_percent_of_the_mean_size": 5.3, "mean_absolute_difference_in_changes_between_members_as_percent_of_their_mean_size": 29.6}, "LAK against r²SCAN": {"on_each_member's_sign": {"agree": 4, "disagree": 0}, "on_each_pair's_order": {"agree": 6, "disagree": 0}, "mean_difference": -1.73, "mean_absolute_difference_as_percent_of_the_mean_size": 5.9, "mean_absolute_difference_in_changes_between_members_as_percent_of_their_mean_size": 49.3}}}]}